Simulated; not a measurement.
{"material": "amorphous SiO₂/largely crystalline HfO₂ with an oxide layer of 75% Lu and 25% V", "family": "dipole layers between amorphous silica and largely crystalline hafnia", "design": {"dopant": "Lu", "codopant": "V", "share": 25}, "added_cations_1e14_per_cm2": {"Lu": 5.44, "V": 1.81}, "method": "Learned potentials made this structure. NEP89 quenched the two films, and PET-MAD relaxed them, and then, with every mass set to 25 u, melted the middle of the stack at 5000 K, held it at 3200 K for 4.5 ps, cooled it to 1400 K in 9 ps and then to 100 K, and relaxed it. r²SCAN at 500 eV (PAW, Γ point, dipole correction) then relaxed it for up to 12 steps, towards 0.12 eV/Å. Atoms tagged 0 stayed where the potentials put them, and those tagged 2 moved as one body. The undoped stacks' and crystalline oxides' values were calculated beforehand in the DFT code, with the same PAW files. A threshold shift is the vacuum step of a blank, which is the same stack with a layer of HfO₂, less this stack's.", "check_against_measurements": "This method missed its check: for six elements, differences between mean shifts were 0.32 V off, where 0.25 was allowed and predicting no change gives 0.44. That supports a large change's direction, and not its size. The other quantities are unchecked. No measured shift was compared for Lu. No measured shift was compared for V.", "limits": "There is no silicon channel, gate metal or fixed charge, and the layer was put at the interface by hand. The potentials have no explicit long-range electrostatics. PET-MAD's energies favour large dipoles more than r²SCAN's do, so it probably exaggerates differences between layers. The slab's free faces can set its gap. The melt's height is fixed by an assumed volume for each oxide, which the added thickness mostly repeats.", "note": "This is one small glass. Its step scatters from glass to glass by 0.6 to 1.2 V, depending on the layer, so only the mean of many is a prediction. A state's shares are as the DFT code divides it among the atoms, and another division would give other shares.", "zero_of_the_shifts": "The blank only adds HfO₂ to HfO₂, which should shift nothing, yet its vacuum step lies 0.26 ± 0.05 V from that of the stack with no layer, for an unknown cause. So the zero of these shifts is unsure by about that much, and those from the blank were mostly more negative than the measured ones. This layer's mean shift is negative from the blank and positive from the stack with no layer, so the calculation doesn't show which way it moves a threshold.", "threshold_shift_of_all_cells_V": {"mean": -0.107, "standard_error": 0.081, "cells": 127, "mean_from_the_stack_with_no_layer": 0.166}, "r2SCAN": {"vacuum_step_hafnia_less_silica_eV": -1.696, "slab_gap_eV": 3.087, "highest_filled_state_shares": {"Si": 0.01, "O": 0.91, "Hf": 0.03, "Lu": 0.06, "V": 0.0}, "lowest_empty_state_shares": {"Si": 0.0, "O": 0.28, "Hf": 0.02, "Lu": 0.02, "V": 0.68}, "threshold_shift_V": -0.088, "largest_force_left_eV_per_angstrom": 0.118, "dopants": {"Lu": {"effective_coordination_number": 5.84, "oxygen_bond_angstrom": 2.239, "share_of_its_oxygens_on_Si": 0.23, "share_of_its_oxygens_on_Hf": 0.69}, "V": {"effective_coordination_number": 3.83, "oxygen_bond_angstrom": 1.708, "share_of_its_oxygens_on_Si": 0.12, "share_of_its_oxygens_on_Hf": 0.25}}, "Si_O_Si_bridges": 42, "oxygens_on_one_Si": 12, "O_O_bonds": 0}, "structure_from_the_learned_potentials": {"cell_angstrom": [10.5, 10.5, 30.0], "elements": "Si Si Si O O Si O Si O O O O O Si O Si O Si O O O Si O O Si O O O O O Si Si Si O Si Si O Si O O O O Si O Si O O O O O Si Si O O O Si Si O O O Si O O Si O O O O O O O O O O Hf O Hf Hf Hf O O Hf O O O O O O Hf Hf O Hf Hf O O Hf Hf O O Hf Hf Hf O O O Hf O Hf O Hf Hf O O O O O Hf O O Hf O O O O O O O O O O Hf O O O O O Hf O O Hf O O O Hf Lu O O O Lu O Lu V O Lu Lu Lu O O O O O O O O V O", "tags": "0111111110000101010111011111001000110011111001111100000000010000100101112111222211211221122121221212212121112212111211221111212112112221212222211111111111111111111111", "positions_angstrom": [[6.223, 4.49, 6.867], [6.301, 4.439, 9.948], [8.391, 2.574, 10.948], [5.977, 7.546, 14.197], [8.469, 7.673, 10.807], [1.136, 5.614, 11.214], [0.871, 5.044, 9.723], [8.681, 9.05, 11.634], [10.243, 9.486, 11.365], [4.187, 0.811, 6.216], [7.568, 8.087, 6.318], [6.368, 3.982, 8.394], [7.666, 4.291, 6.119], [5.233, 7.846, 12.811], [9.73, 7.758, 7.799], [3.604, 10.375, 11.957], [4.166, 2.169, 8.41], [9.765, 8.473, 14.326], [9.373, 4.705, 8.053], [8.675, 2.067, 12.437], [0.56, 9.401, 13.981], [0.12, 5.311, 14.034], [4.89, 8.663, 6.671], [3.986, 7.793, 16.412], [2.735, 8.761, 16.716], [7.249, 5.721, 9.987], [7.44, 10.082, 11.233], [4.582, 9.353, 12.748], [3.679, 10.112, 8.51], [10.27, 10.38, 7.527], [7.48, 0.123, 9.659], [9.988, 9.17, 8.54], [6.169, 7.696, 7.127], [6.127, 0.39, 8.692], [7.013, 7.28, 10.187], [4.048, 5.229, 11.943], [9.416, 6.224, 5.769], [9.2, 7.764, 6.264], [9.631, 3.433, 10.39], [2.513, 4.907, 11.661], [0.086, 5.253, 12.414], [8.622, 8.765, 13.222], [1.107, 8.796, 10.761], [8.571, 9.499, 9.217], [10.389, 3.931, 9.066], [2.852, 0.829, 13.036], [8.265, 1.504, 9.734], [6.945, 3.336, 10.931], [1.202, 7.23, 11.135], [9.24, 8.8, 15.799], [9.216, 4.729, 6.423], [3.746, 9.859, 6.89], [6.428, 7.874, 8.75], [5.076, 3.48, 6.261], [2.205, 9.547, 6.349], [0.645, 10.102, 6.193], [0.906, 2.618, 6.524], [0.977, 9.071, 9.161], [0.717, 1.18, 5.721], [4.864, 4.893, 10.571], [3.995, 2.358, 6.79], [5.842, 6.102, 6.828], [2.51, 2.918, 6.398], [4.596, 0.791, 9.173], [4.382, 0.743, 10.784], [0.59, 2.769, 8.144], [10.373, 3.712, 5.847], [4.051, 6.723, 12.569], [10.183, 8.895, 5.498], [6.282, 6.39, 18.55], [4.652, 4.27, 13.112], [6.011, 7.671, 11.381], [9.78, 4.718, 22.68], [8.297, 0.826, 20.769], [9.855, 7.254, 16.972], [4.343, 2.635, 15.32], [1.031, 0.583, 22.973], [6.28, 8.491, 24.07], [2.776, 3.245, 24.072], [6.28, 9.965, 22.68], [4.505, 6.152, 20.886], [8.212, 10.246, 18.982], [6.28, 1.993, 22.487], [9.967, 0.866, 18.842], [9.707, 6.28, 18.89], [4.528, 1.948, 24.445], [1.03, 1.953, 24.445], [8.008, 6.14, 20.831], [6.364, 2.405, 20.186], [9.78, 3.247, 24.072], [2.781, 9.968, 22.686], [9.79, 2.27, 20.317], [6.277, 3.243, 24.072], [1.05, 6.137, 20.843], [1.03, 7.201, 24.445], [9.783, 8.496, 24.074], [4.434, 10.355, 19.07], [2.78, 1.995, 22.486], [2.735, 9.125, 18.336], [4.53, 0.581, 22.971], [4.528, 5.83, 22.965], [9.696, 7.526, 20.409], [6.283, 7.241, 22.483], [4.274, 0.733, 20.862], [8.026, 1.948, 24.443], [1.052, 10.126, 19.195], [6.408, 3.331, 18.369], [2.74, 2.213, 20.477], [8.031, 7.198, 24.439], [1.029, 5.834, 22.969], [6.237, 7.209, 20.318], [1.026, 4.395, 24.498], [9.893, 8.846, 18.555], [8.143, 6.273, 16.706], [2.303, 3.746, 17.276], [4.528, 4.389, 24.493], [1.591, 0.447, 14.494], [2.666, 6.226, 18.639], [9.786, 1.997, 22.488], [2.781, 8.494, 24.072], [1.044, 0.793, 20.863], [4.381, 3.124, 19.823], [1.067, 3.327, 20.355], [4.644, 8.558, 19.961], [8.028, 4.391, 24.494], [1.426, 7.857, 16.467], [9.782, 9.968, 22.685], [9.921, 3.512, 18.059], [8.136, 3.406, 20.292], [6.279, 4.715, 22.68], [2.871, 7.288, 20.292], [1.131, 8.603, 20.454], [4.531, 7.196, 24.438], [2.779, 7.245, 22.485], [9.791, 7.247, 22.486], [0.281, 1.795, 15.228], [8.029, 5.83, 22.967], [7.874, 8.605, 20.151], [2.777, 4.717, 22.683], [8.03, 0.58, 22.972], [4.532, 9.638, 24.497], [8.028, 9.64, 24.497], [1.032, 9.643, 24.502], [0.484, 3.574, 16.337], [4.416, 3.058, 17.528], [10.16, 6.853, 14.468], [6.709, 9.213, 17.247], [4.81, 5.081, 16.06], [2.647, 5.926, 16.405], [6.322, 0.556, 19.376], [0.957, 4.979, 19.011], [6.579, 0.319, 16.537], [2.672, 1.046, 18.827], [8.47, 2.25, 14.428], [7.909, 4.92, 18.518], [6.175, 7.174, 16.306], [2.434, 9.517, 11.254], [9.645, 4.182, 14.749], [1.554, 4.901, 14.718], [2.625, 10.179, 15.95], [6.816, 3.554, 14.795], [7.877, 1.065, 17.293], [0.508, 5.572, 16.888], [6.927, 0.63, 14.939], [5.182, 3.925, 14.737], [4.996, 0.887, 17.234]]}, "structure_after_r2SCAN": {"cell_angstrom": [10.5, 10.5, 30.0], "elements": "Si Si Si O O Si O Si O O O O O Si O Si O Si O O O Si O O Si O O O O O Si Si Si O Si Si O Si O O O O Si O Si O O O O O Si Si O O O Si Si O O O Si O O Si O O O O O O O O O O Hf O Hf Hf Hf O O Hf O O O O O O Hf Hf O Hf Hf O O Hf Hf O O Hf Hf Hf O O O Hf O Hf O Hf Hf O O O O O Hf O O Hf O O O O O O O O O O Hf O O O O O Hf O O Hf O O O Hf Lu O O O Lu O Lu V O Lu Lu Lu O O O O O O O O V O", "tags": "0111111110000101010111011111001000110011111001111100000000010000100101112111222211211221122121221212212121112212111211221111212112112221212222211111111111111111111111", "positions_angstrom": [[6.223, 4.49, 6.867], [6.312, 4.457, 9.936], [8.392, 2.583, 10.929], [5.956, 7.523, 14.08], [8.475, 7.683, 10.807], [1.127, 5.654, 11.158], [0.862, 5.079, 9.674], [8.677, 9.091, 11.58], [10.239, 9.525, 11.332], [4.187, 0.811, 6.216], [7.568, 8.087, 6.318], [6.368, 3.982, 8.394], [7.666, 4.291, 6.119], [5.202, 7.879, 12.719], [9.73, 7.758, 7.799], [3.61, 10.424, 11.936], [4.166, 2.169, 8.41], [9.785, 8.559, 14.229], [9.373, 4.705, 8.053], [8.702, 2.055, 12.409], [0.604, 9.449, 13.88], [0.122, 5.389, 13.952], [4.89, 8.663, 6.671], [4.002, 7.909, 16.26], [2.748, 8.852, 16.601], [7.278, 5.724, 9.993], [7.429, 10.113, 11.204], [4.576, 9.391, 12.722], [3.679, 10.112, 8.51], [10.27, 10.38, 7.527], [7.481, 0.143, 9.634], [9.988, 9.17, 8.54], [6.169, 7.696, 7.127], [6.127, 0.39, 8.692], [7.031, 7.284, 10.167], [4.026, 5.293, 11.835], [9.416, 6.224, 5.769], [9.2, 7.764, 6.264], [9.646, 3.437, 10.396], [2.495, 4.923, 11.6], [0.055, 5.308, 12.342], [8.61, 8.834, 13.174], [1.115, 8.835, 10.759], [8.571, 9.499, 9.217], [10.389, 3.931, 9.066], [2.87, 0.895, 13.006], [8.26, 1.528, 9.703], [6.949, 3.353, 10.927], [1.219, 7.268, 11.123], [9.276, 8.935, 15.699], [9.216, 4.729, 6.423], [3.746, 9.859, 6.89], [6.428, 7.874, 8.75], [5.076, 3.48, 6.261], [2.205, 9.547, 6.349], [0.645, 10.102, 6.193], [0.906, 2.618, 6.524], [0.977, 9.071, 9.161], [0.717, 1.18, 5.721], [4.853, 4.943, 10.478], [3.995, 2.358, 6.79], [5.842, 6.102, 6.828], [2.51, 2.918, 6.398], [4.596, 0.791, 9.173], [4.396, 0.784, 10.778], [0.59, 2.769, 8.144], [10.373, 3.712, 5.847], [3.996, 6.796, 12.435], [10.183, 8.895, 5.498], [6.295, 6.562, 18.394], [4.701, 4.378, 12.999], [6.004, 7.716, 11.317], [9.812, 4.97, 22.469], [8.291, 1.081, 20.525], [9.882, 7.36, 16.824], [4.435, 2.766, 15.164], [1.063, 0.834, 22.762], [6.312, 8.743, 23.859], [2.808, 3.496, 23.861], [6.312, 10.217, 22.47], [4.53, 6.389, 20.685], [8.247, 10.439, 18.739], [6.311, 2.244, 22.276], [9.993, 1.036, 18.629], [9.762, 6.448, 18.733], [4.56, 2.2, 24.234], [1.062, 2.205, 24.234], [8.033, 6.363, 20.62], [6.444, 2.55, 20.007], [9.811, 3.498, 23.861], [2.813, 10.22, 22.475], [9.84, 2.495, 20.073], [6.308, 3.495, 23.861], [1.093, 6.372, 20.648], [1.062, 7.453, 24.235], [9.815, 8.747, 23.863], [4.471, 10.546, 18.863], [2.812, 2.247, 22.276], [2.766, 9.213, 18.223], [4.561, 0.833, 22.761], [4.559, 6.081, 22.754], [9.732, 7.748, 20.203], [6.315, 7.493, 22.272], [4.332, 0.937, 20.655], [8.057, 2.2, 24.232], [1.079, 10.313, 19.008], [6.497, 3.485, 18.19], [2.785, 2.395, 20.262], [8.062, 7.45, 24.228], [1.061, 6.086, 22.758], [6.262, 7.447, 20.128], [1.058, 4.647, 24.288], [9.926, 9.014, 18.379], [8.172, 6.385, 16.576], [2.353, 3.876, 17.142], [4.56, 4.641, 24.282], [1.57, 0.523, 14.413], [2.722, 6.384, 18.459], [9.818, 2.249, 22.278], [2.812, 8.745, 23.861], [1.063, 1.013, 20.651], [4.438, 3.29, 19.618], [1.132, 3.528, 20.205], [4.698, 8.778, 19.78], [8.06, 4.642, 24.284], [1.45, 7.945, 16.334], [9.814, 10.219, 22.474], [9.977, 3.637, 18.019], [8.168, 3.619, 20.156], [6.311, 4.967, 22.469], [2.914, 7.515, 20.065], [1.148, 8.829, 20.292], [4.563, 7.448, 24.228], [2.81, 7.496, 22.274], [9.822, 7.499, 22.275], [0.287, 1.877, 15.18], [8.06, 6.082, 22.757], [7.902, 8.826, 19.936], [2.808, 4.969, 22.472], [8.061, 0.831, 22.761], [4.564, 9.89, 24.286], [8.06, 9.891, 24.287], [1.064, 9.895, 24.291], [0.513, 3.665, 16.264], [4.502, 3.265, 17.357], [10.16, 6.937, 14.396], [6.657, 9.35, 17.023], [4.871, 5.18, 15.965], [2.685, 6.03, 16.223], [6.362, 0.722, 19.129], [1.023, 5.167, 18.874], [6.541, 0.454, 16.318], [2.697, 1.185, 18.631], [8.504, 2.286, 14.401], [7.927, 5.121, 18.441], [6.184, 7.265, 16.183], [2.433, 9.574, 11.242], [9.68, 4.256, 14.695], [1.582, 5.006, 14.582], [2.613, 10.292, 15.877], [6.901, 3.676, 14.658], [7.918, 1.19, 16.988], [0.533, 5.664, 16.749], [6.828, 0.719, 14.712], [5.271, 4.058, 14.599], [5.005, 1.073, 17.045]]}, "run_times": ["melt and quench of 2 cells with the learned potential PET-MAD, 64 runs (166 atoms): 2,154 to 5,784 s each on 4 vCPUs (AMD EPYC, Intel Xeon).", "r²SCAN relaxation, 128 runs (166 atoms): 105 to 1,331 s each on 16 vCPUs (AMD EPYC, Intel Xeon).", "HSE06 single point, 4 runs (166 atoms): 448 to 877 s each on 16 vCPUs (AMD EPYC, Intel Xeon)."]}